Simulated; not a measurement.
{"subject": "A step of wet etching: the Si–Si bond of SiF–Si at a corner of a ten-atom cage cut from silicon and capped with H, as on a (111) face, attacked in water by H₂SO₅, as an oxidant, with 3 further water molecules", "context": "The cluster is a free molecule that stands for one site of silicon, with no lattice to hold it. The etchant is met in sulfuric acid with H₂O₂. Clusters and etchants are crossed systematically, so this needn't be a workable etch, and one step's rate isn't a film's etch rate.", "cluster_smiles": "F[Si:1]12[SiH2][SiH]3[SiH2][SiH]([SiH2][SiH]([SiH2]3)[SiH2:2]1)[SiH2]2", "etchant_smiles": "[OH:3][O:4]S(O)(=O)=O", "numbered_atoms": "1 is the centre, 2 leaves it, and 3 or an atom like it attacks, and parts from 4. Protons on N, O, S and halogens are free to move, so the names are of the starting forms.", "total_charge": 0, "method": {"search": "A learned potential (OrbMol-v2), with a correction for the solvent that we fitted to DFT, searched at random for the complexes, intermediates and saddles, with protons passing directly or by way of the other molecules. It kept only paths on which the named etchant breaks the named bond, though a water may bind the centre too, and which leave the cluster's other bonds whole. So an attack by another of the molecules, on another bond or on a capping group may be faster. Most of that search ran on a quicker network that we taught to copy the potential, which then refined the lowest. All structures are closed shells, so no path by way of radicals, or of the solid's own electrons and holes, was searched.", "structures_and_vibrations": "B3LYP-D4 in PySCF, in a C-PCM continuum of water with SMD's radii (but at least 2 Å for metals), then converged the lowest candidates, followed each saddle downhill to both its ends by relaxations in short steps, and gave the vibrations, by differences of its forces. Its basis is def2-SVP on H to F, and def2-TZVP on heavier atoms without the main groups' f functions, with diffuse functions on N, chalcogens and halogens. Every structure, vibration and energy here is from DFT or beyond. ", "energies": "Final energies are single points by PySCF, in the def2-TZVPD basis with density fitting, in SMD's continuum of water at 25 °C, with SMD18's radii for Br and I and at least 2 Å for each metal. Elements past Kr have def2's scalar-relativistic core potentials, and there is no other relativity, no spin–orbit coupling and no counterpoise correction. The second continuum is C-PCM, with 1.2 times the van der Waals radii (1.32 Å for H, and at least 2.4 Å for metals) and no surface tensions. The values in a vacuum are on the same structures. There most ions with two or more negative charges don't bind their last electrons, which only the basis holds in. CCSD(T) is a composite estimate of its basis limit in a vacuum, with ωB97M-V's solvation energy added: Hartree–Fock in quadruple zeta, MP2's correlation extrapolated from triple and quadruple zeta (both by PySCF), and Psi4's DLPNO-CCSD(T) less its local MP2 in triple zeta, with its normal cut-offs, but for a tight one on pairs and looser ones on triples. The bases are jun-cc-pV(n+d)Z for H, B to F and Al to Cl, cc-pwCVnZ for the d block, and aug-cc-pwCVnZ less its highest diffuse shell for the heavier p block, with core potentials from Cu on. The d block's outer cores and the heavier p block's d shells are correlated, and other cores are frozen. On 14 small reactions of ours, the local approximation was 0.014 eV (0.6% of their mean size) from canonical CCSD(T) on average, and at most 0.04 eV (3%), and bound every complex a little too weakly.", "charges_and_bond_orders": "Charges, Wiberg's bond orders (both in intrinsic atomic orbitals) and frontier levels are ωB97M-V's in SMD. Atoms are numbered by their lines in that point's own structure, and angles are in degrees.", "free_energies": "A free energy adds to each method's energy the zero-point and thermal terms of a rigid rotor and harmonic oscillator, with Grimme's free-rotor entropy for soft modes, at 1 mol/L. Each state is the lowest arrangement that was found for it, with no symmetry number or entropy of conformers, so values are for one bond. Changes of conformer and of hydrogen bonds, the moves of protons away from an intermediate's centre or within the reactants' and products' complexes, and a metal's uptake of water are all taken to be fast.", "barriers_and_rates": "The barrier is the largest rise in free energy along the path, from the separate reactants, their complex, or any intermediate that is reached before that rise's top. B3LYP-D4, with estimated thermal terms, judges which minima off the path are so reached. But where such a minimum seemed deep enough to raise the barrier, and its way in lay within about 30 kJ/mol of that top, ωB97M-V at 25 °C settles it for all methods. Every method's barrier is along the path that is lowest by ωB97M-V, which needn't be its own lowest. Rates are Eyring's, with no tunnelling or recrossing. The continuum is that of pure water at 25 °C at every temperature, which is a rough stand-in for a hot or concentrated bath, and its own entropy is counted in the energy. Bringing molecules together costs a gas's entropy here, so a barrier from the separate reactants probably grows too fast with temperature, by roughly 15 kJ/mol in 100 K, and these rates give no reliable activation energy."}, "known_errors": "These calculations missed their check against measurements, in every method. On 31 measured rates of molecules in water, ωB97M-V's barriers are 13 kJ/mol (17%) off on average, which is over a hundredfold in rate. It orders 49 of 53 clearly different pairs of molecules' rates rightly, but its differences are about as far off as the measured ones are large. Against 19 etch rates of Si, Ge and their compounds, each taken as one site's barrier, it's 27 kJ/mol (30%) off, and orders only 16 of 21 clear pairs rightly, so it doesn't predict selectivities. Its 22 activation energies are 30 kJ/mol (51%) too low on average. No molecule tested an oxidation, fluoride's attack on Si, or any bond of Si or Ge but Si–O, and nothing tested HfO₂, ZrO₂, a low-k film or any III–V compound but AlN. For Si–Si and Si–H bonds, ωB97M-V's barriers are 4 kJ/mol (5%) off on average against five etch rates of silicon, in baths with no oxidant. In our oxidations by peroxides, ωB97M-V is on average 14 kJ/mol (about 12% of the barrier) above CCSD(T) at 100 highest saddles whose O–O is over 1.7 Å, by up to 49, but on average level with it at 292 shorter ones. So a barrier with a long O–O is probably too high, and its choice between two mechanisms with unlike O–O lengths is unreliable. The products' complex is the lowest oxidised form that was found, which may lie further steps beyond the last saddle. In our own tests, three new searches in place of the one, with an earlier and less thorough way of following them up, moved 102 barriers by 4 kJ/mol (6%) on average, 13 of them by over 10, and by at most 26. Converging and vibrating the structures again in a triple-zeta basis on every atom moved 21 smaller cases' barriers by 1.2 kJ/mol (1.4%) on average, and by at most 4. The forces leave out the grid's response. Adding it, on a finer grid, moved 34 structures' free energies by 0.3 kJ/mol on average (0.4% of a typical barrier), and by at most 3.", "separate_reactants": {"about": "The zero of every level is the cluster alone at 1 mol/L, and the etchant together with its waters at 1 mol/L, each in the continuum. That leaves out the coming together of HSO₅⁻ and H₃O⁺ from a dilute bath, whose free energy is +20 kJ/mol by ωB97M-V at 1 mol/L, from three waters round each.", "cluster": {"centre": "Si2", "centre's_charge": 0.58, "centre's_neighbours": [{"atoms": "Si2–Si10", "group": "SiH₂(Si), which leaves", "length_ang": 2.349, "bond_order": 0.96, "charge": 0.2}, {"atoms": "Si2–F1", "group": "F", "length_ang": 1.654, "bond_order": 0.59, "charge": -0.59, "hydrogen_bonds_accepted": 0, "angle_from_the_leaving_atom": 108}, {"atoms": "Si2–Si3", "group": "SiH₂(Si)", "length_ang": 2.35, "bond_order": 0.96, "charge": 0.2, "angle_from_the_leaving_atom": 110}, {"atoms": "Si2–Si11", "group": "SiH₂(Si)", "length_ang": 2.35, "bond_order": 0.96, "charge": 0.2, "angle_from_the_leaving_atom": 110}], "highest_filled_eV": -9.364, "lowest_empty_eV": -0.008}, "etchant_with_its_waters": {"molecules": "HSO₅⁻ + H₃O⁺ + 2 H₂O", "highest_filled_eV": -10.793}}, "mechanism": "oxidation in one step", "lowest_path_found": [{"point": "the reactants' complex", "molecules": "Si₁₀H₁₅F + HSO₅⁻ + H₃O⁺ + 2 H₂O", "free_energy_at_25_C_kJ_per_mol": {"ωB97M-V": 26.5, "PBE0-D3(BJ)": 22.6, "r²SCAN-D4": 25.2, "LC-ωPBE-D3(BJ)": 22.4, "ωB97M-V in C-PCM": 34.2}, "energy_without_thermal_terms_by_ωB97M-V_kJ_per_mol": -24.4, "centre": "Si2", "centre's_charge": 0.55, "centre's_neighbours": [{"atoms": "Si2–Si10", "group": "SiH₂(Si), which leaves", "length_ang": 2.35, "bond_order": 0.96, "charge": 0.22}, {"atoms": "Si2–F1", "group": "F", "length_ang": 1.67, "bond_order": 0.57, "charge": -0.57, "hydrogen_bonds_accepted": 1, "angle_from_the_leaving_atom": 108}, {"atoms": "Si2–Si3", "group": "SiH₂(Si)", "length_ang": 2.348, "bond_order": 0.97, "charge": 0.2, "angle_from_the_leaving_atom": 110}, {"atoms": "Si2–Si11", "group": "SiH₂(Si)", "length_ang": 2.348, "bond_order": 0.97, "charge": 0.21, "angle_from_the_leaving_atom": 110}], "imaginary_modes_counted_as_real_per_cm": ["8i"]}, {"point": "saddle 1", "what": "Between the two ends of its descents, Si2–O12 forms, Si10–O12 forms, Si2–Si10 breaks, O12–O13 breaks, H38 moves from O12 to O18 and H41 moves from O19 to O16.", "unstable_mode_per_cm": "443i", "that_mode_mostly_changes": ["O12–O13", "Si10–O12", "Si2–O12"], "free_energy_at_25_C_kJ_per_mol": {"ωB97M-V": 113.0, "PBE0-D3(BJ)": 101.5, "r²SCAN-D4": 75.2, "LC-ωPBE-D3(BJ)": 128.1, "ωB97M-V in C-PCM": 140.5}, "energy_without_thermal_terms_by_ωB97M-V_kJ_per_mol": 55.9, "centre": "Si2", "centre's_charge": 0.82, "centre's_neighbours": [{"atoms": "Si2–Si10", "group": "SiH₂(Si), which leaves", "length_ang": 2.422, "bond_order": 0.79, "charge": 0.18}, {"atoms": "Si2–F1", "group": "F", "length_ang": 1.67, "bond_order": 0.54, "charge": -0.6, "hydrogen_bonds_accepted": 0, "angle_from_the_leaving_atom": 126}, {"atoms": "Si2–Si3", "group": "SiH₂(Si)", "length_ang": 2.452, "bond_order": 0.79, "charge": 0.09, "angle_from_the_leaving_atom": 92}, {"atoms": "Si2–Si11", "group": "SiH₂(Si)", "length_ang": 2.353, "bond_order": 0.93, "charge": 0.16, "angle_from_the_leaving_atom": 121}, {"atoms": "Si2–O12", "group": "O(O)", "length_ang": 1.827, "bond_order": 0.46, "charge": -0.51, "hydrogen_bonds_accepted": 1, "angle_from_the_leaving_atom": 76}], "other_changing_bonds": [{"atoms": "Si10–O12", "length_ang": 2.659, "bond_order": 0.11}, {"atoms": "O12–O13", "length_ang": 1.603, "bond_order": 0.8}, {"atoms": "O12–H38", "length_ang": 1.477, "bond_order": 0.21}, {"atoms": "O16–H41", "length_ang": 1.446, "bond_order": 0.23}, {"atoms": "O18–H38", "length_ang": 1.05, "bond_order": 0.61}, {"atoms": "O19–H41", "length_ang": 1.051, "bond_order": 0.59}]}, {"point": "the products' complex", "molecules": "Si₁₀H₁₅OF + HSO₄⁻ + H₃O⁺ + 2 H₂O", "free_energy_at_25_C_kJ_per_mol": {"ωB97M-V": -475.9, "PBE0-D3(BJ)": -455.4, "r²SCAN-D4": -459.0, "LC-ωPBE-D3(BJ)": -473.1, "ωB97M-V in C-PCM": -472.4}, "energy_without_thermal_terms_by_ωB97M-V_kJ_per_mol": -534.1, "centre": "Si2", "centre's_charge": 1.09, "centre's_neighbours": [{"atoms": "Si2–Si10", "group": "SiH₂(O)(Si), which leaves", "length_ang": 3.133, "bond_order": 0, "charge": 0.83}, {"atoms": "Si2–F1", "group": "F", "length_ang": 1.643, "bond_order": 0.6, "charge": -0.56, "hydrogen_bonds_accepted": 1}, {"atoms": "Si2–Si3", "group": "SiH₂(Si)", "length_ang": 2.345, "bond_order": 0.94, "charge": 0.18}, {"atoms": "Si2–Si11", "group": "SiH₂(Si)", "length_ang": 2.358, "bond_order": 0.93, "charge": 0.17}, {"atoms": "Si2–O12", "group": "O(Si)", "length_ang": 1.659, "bond_order": 0.73, "charge": -0.98, "hydrogen_bonds_accepted": 1}]}], "barrier": {"at_25_C_kJ_per_mol": {"ωB97M-V": 113.0, "PBE0-D3(BJ)": 101.5, "r²SCAN-D4": 75.2, "LC-ωPBE-D3(BJ)": 128.1, "ωB97M-V in C-PCM": 140.5}, "range_over_the_methods_kJ_per_mol": 65.3, "that_range_as_percent_of_ωB97M-V's_barrier": 58, "by_ωB97M-V_it_runs": "from the separate reactants to saddle 1", "its_parts_by_ωB97M-V_kJ_per_mol": {"energy_in_a_vacuum": 177.7, "the_continuum": -121.8, "zero_point_energy": -0.7, "thermal_enthalpy": 0.4, "minus_T_times_entropy": 57.4}, "the_same_rise_by_the_structures'_B3LYP-D4_kJ_per_mol": 106.6}, "rates": [{"celsius": 25, "barrier_by_ωB97M-V_kJ_per_mol": 113.0, "log10_of_the_rate_per_second_with_1_mol_per_L_of_etchant_with_its_parts_together": {"ωB97M-V": -7.0, "PBE0-D3(BJ)": -5.0, "r²SCAN-D4": -0.4, "LC-ωPBE-D3(BJ)": -9.6, "ωB97M-V in C-PCM": -11.8}}, {"celsius": 80, "barrier_by_ωB97M-V_kJ_per_mol": 124.2, "log10_of_the_rate_per_second_with_1_mol_per_L_of_etchant_with_its_parts_together": {"ωB97M-V": -5.5, "PBE0-D3(BJ)": -3.8, "r²SCAN-D4": 0.1, "LC-ωPBE-D3(BJ)": -7.7, "ωB97M-V in C-PCM": -9.6}}, {"celsius": 130, "barrier_by_ωB97M-V_kJ_per_mol": 134.4, "log10_of_the_rate_per_second_with_1_mol_per_L_of_etchant_with_its_parts_together": {"ωB97M-V": -4.5, "PBE0-D3(BJ)": -3.0, "r²SCAN-D4": 0.4, "LC-ωPBE-D3(BJ)": -6.4, "ωB97M-V in C-PCM": -8.1}}], "net_reaction": {"about": "That bond's reaction with the neutral reagent, between separate molecules in the continuum with no explicit water, each at 1 mol/L but for water, which is pure. The path's own products may differ from these, as by taking up water. Against eight measured equilibria, ωB97M-V's net reactions are 28 kJ/mol (109%) too favourable for the four in which HF replaces a borate's OH, and 6 (47%) off on average for the rest.", "smiles": "F[Si]12[SiH2][SiH]3[SiH2][SiH]([SiH2][SiH]([SiH2]3)[SiH2]1)[SiH2]2 + O=S(=O)(O)OO >> F[Si]12O[SiH2][SiH]3[SiH2][SiH]([SiH2][SiH]([SiH2]3)[SiH2]1)[SiH2]2 + O=S(=O)(O)O", "free_energy_at_25_C_kJ_per_mol": {"ωB97M-V": -521.7, "PBE0-D3(BJ)": -495.5, "r²SCAN-D4": -503.4, "LC-ωPBE-D3(BJ)": -514.1, "CCSD(T)": -525.7, "ωB97M-V in C-PCM": -523.0}, "energy_without_thermal_terms_by_ωB97M-V_kJ_per_mol": -525.7}, "other_saddles_or_held_points": {"about": "These are the structures' own B3LYP-D4 energies, with no thermal terms, above the reactants' complex. None is on the paths above.", "list": [{"between": ["the reactants' complex", "a side reaction's product"], "is_a_saddle": true, "energy_kJ_per_mol": 70.7, "changing_bonds_ang": ["Si–Si 2.42", "Si–O 1.83", "Si–O 2.66", "O–O 1.60", "O–H 1.47", "O–H 1.45", "O–H 1.05", "O–H 1.05"]}, {"between": ["the reactants' complex", "the products' complex"], "is_a_saddle": true, "energy_kJ_per_mol": 72.3, "changing_bonds_ang": ["Si–Si 2.43", "Si–O 1.95", "Si–O 2.68", "O–O 1.66", "O–H 1.06", "O–H 1.48", "O–H 1.04", "O–H 1.46"]}, {"between": ["the reactants' complex", "an adduct"], "is_a_saddle": true, "energy_kJ_per_mol": 82.2, "changing_bonds_ang": ["Si–O 2.08", "O–H 1.10", "O–H 1.34"]}]}, "starts_in_the_search": 26206, "series": ["A bond at a corner of a ten-atom cage cut from silicon and capped with H, as on a (111) face, in which what changes is the centre's groups", "Si–Si bonds of a centre with F in cages cut from silicon, in which what changes is the site", "SiF–Si at a corner of a ten-atom cage cut from silicon and capped with H, as on a (111) face with each etchant"], "structures_ang": {"the separate cluster": ["F 1.876 -2.134 2.765", "Si 1.092 -1.247 1.609", "Si -1.159 -1.917 1.536", "Si -2.263 -0.641 -0.101", "Si -1.252 -1.003 -2.188", "Si 1.004 -0.361 -2.099", "Si 1.149 1.914 -1.541", "Si 0.135 2.288 0.543", "Si -2.117 1.635 0.453", "Si 1.247 1.026 2.183", "Si 2.115 -1.638 -0.469", "H -1.791 -1.705 2.868", "H -1.241 -3.365 1.202", "H -3.694 -1.060 -0.152", "H -1.957 -0.202 -3.227", "H -1.356 -2.441 -2.560", "H 1.651 -0.600 -3.421", "H 0.465 2.729 -2.583", "H 2.577 2.332 -1.489", "H 0.230 3.733 0.900", "H -2.766 1.877 1.772", "H -2.832 2.444 -0.571", "H 0.624 1.248 3.517", "H 2.680 1.425 2.260", "H 2.031 -3.086 -0.804", "H 3.552 -1.252 -0.402"], "the reactants' complex": ["F -0.147 -0.086 -3.025", "Si 0.466 -0.777 -1.635", "Si 1.083 0.953 -0.172", "Si 1.939 -0.015 1.788", "Si 0.310 -1.403 2.750", "Si -0.263 -3.123 1.258", "Si 1.646 -4.377 0.719", "Si 3.254 -2.981 -0.268", "Si 3.838 -1.281 1.242", "Si 2.364 -2.031 -2.225", "Si -1.165 -2.182 -0.698", "O -0.868 2.597 -3.259", "O -2.258 2.457 -3.594", "S -3.193 2.487 -2.215", "O -2.732 1.359 -1.419", "O -4.497 2.339 -2.817", "O -2.945 3.778 -1.590", "O -2.839 1.117 1.317", "O -1.494 3.019 2.229", "O -1.061 4.503 0.256", "H 2.125 1.788 -0.829", "H -0.089 1.809 0.129", "H 2.307 1.072 2.741", "H -0.905 -0.602 3.071", "H 0.828 -1.987 4.017", "H -1.292 -4.005 1.880", "H 2.208 -4.990 1.953", "H 1.280 -5.473 -0.220", "H 4.464 -3.775 -0.629", "H 4.874 -0.399 0.636", "H 4.410 -1.890 2.475", "H 1.983 -3.097 -3.192", "H 3.366 -1.140 -2.872", "H -2.394 -1.414 -0.375", "H -1.513 -3.251 -1.674", "H -0.569 1.660 -3.241", "H -2.057 2.201 1.869", "H -2.466 0.254 1.556", "H -2.796 1.167 0.333", "H -2.041 3.505 2.871", "H -1.299 3.657 1.411", "H -0.174 4.332 -0.099", "H -1.689 4.223 -0.453"], "saddle 1": ["F 0.104 1.677 2.826", "Si 0.320 0.659 1.520", "Si 2.726 1.092 1.712", "Si 4.207 -0.218 0.436", "Si 3.839 -2.482 0.919", "Si 1.553 -2.936 0.655", "Si 0.881 -2.463 -1.542", "Si 1.466 -0.271 -2.138", "Si 3.768 0.051 -1.849", "Si 0.320 1.304 -0.815", "Si 0.319 -1.609 2.149", "O -1.452 0.825 1.107", "O -2.500 0.678 2.311", "S -3.551 1.891 2.225", "O -2.818 3.139 2.267", "O -4.272 1.714 0.944", "O -4.396 1.609 3.369", "O -2.714 -0.812 -0.341", "O -3.598 2.615 -1.281", "O -3.196 0.393 -2.582", "H 3.137 0.883 3.137", "H 3.044 2.524 1.417", "H 5.632 0.128 0.724", "H 4.239 -2.794 2.320", "H 4.646 -3.352 0.016", "H 1.286 -4.377 0.943", "H -0.599 -2.629 -1.647", "H 1.502 -3.425 -2.495", "H 1.078 -0.038 -3.561", "H 4.133 1.421 -2.308", "H 4.549 -0.924 -2.662", "H 1.082 2.587 -0.832", "H -0.967 1.585 -1.504", "H 0.940 -1.738 3.500", "H -1.060 -2.169 2.247", "H -2.211 -1.637 -0.473", "H -3.949 0.065 -3.103", "H -2.140 -0.148 0.234", "H -2.760 3.113 -1.236", "H -3.430 1.794 -1.856", "H -3.832 2.273 -0.315", "H -2.896 -0.399 -1.253", "H -2.431 0.403 -3.184"], "the products' complex": ["F 2.620 1.185 -0.439", "Si 0.980 1.193 -0.534", "Si 0.013 1.164 1.602", "Si -2.303 1.061 1.216", "Si -2.912 3.111 0.244", "Si -1.991 3.281 -1.909", "Si -2.993 1.626 -3.237", "Si -2.436 -0.504 -2.427", "Si -2.989 -0.733 -0.149", "Si -0.124 -0.798 -2.686", "Si 0.349 3.050 -1.842", "O 0.594 -0.249 -1.259", "O 0.604 -2.262 0.595", "S 1.542 -3.529 0.301", "O 2.799 -2.982 -0.218", "O 0.853 -4.369 -0.661", "O 1.666 -4.129 1.627", "O 1.548 -2.437 3.777", "O 3.358 -0.747 3.360", "O 4.028 -0.870 0.971", "H 0.511 0.023 2.408", "H 0.340 2.441 2.291", "H -2.994 0.915 2.530", "H -2.432 4.226 1.106", "H -4.393 3.207 0.134", "H -2.292 4.624 -2.483", "H -2.537 1.746 -4.650", "H -4.468 1.820 -3.202", "H -3.149 -1.549 -3.214", "H -4.474 -0.798 -0.054", "H -2.442 -2.014 0.373", "H 0.438 -0.010 -3.810", "H 0.275 -2.218 -2.814", "H 0.925 2.933 -3.208", "H 0.940 4.235 -1.164", "H 0.647 -1.596 -0.135", "H 3.599 -1.653 0.543", "H 1.559 -3.074 3.021", "H 0.689 -1.988 3.721", "H 4.130 -0.981 3.905", "H 2.601 -1.454 3.544", "H 3.678 -0.096 0.493", "H 3.644 -0.801 2.332"]}, "run_times": ["search by a learned potential (OrbMol-v2) plus a model of solvation, 3 runs (43 atoms): 1,006 to 1,318 s each on 32 vCPUs (AMD EPYC, Intel Xeon).", "convergence of saddles, with the descents to their ends, by B3LYP-D4 in C-PCM water, in PySCF, 7 runs (43 atoms): 3,353 to 12,395 s each on 32 vCPUs (AMD EPYC, Intel Xeon).", "relaxation of the lowest candidates by B3LYP-D4 in C-PCM water, in PySCF, 7 runs (43 atoms): 115 to 15,039 s each on 32 vCPUs (AMD EPYC, Intel Xeon).", "vibrations by B3LYP-D4 in C-PCM water, in PySCF, 14 runs (26 to 43 atoms): 807 to 1,931 s each on 32 vCPUs (AMD EPYC, Intel Xeon).", "def2-TZVPD single points in PySCF, in four functionals in SMD water, and in ωB97M-V also in C-PCM and a vacuum, 5 runs (43 atoms): 1,870 to 2,857 s each on 16 vCPUs (AMD EPYC, Intel Xeon).", "search by a learned potential (OrbMol-v2) plus a model of solvation, 7 runs (17 to 43 atoms): 38 to 1,193 s each on 16 vCPUs (AMD EPYC, Intel Xeon).", "relaxation of the lowest candidates by B3LYP-D4 in C-PCM water, in PySCF, 2 runs (26 to 27 atoms): 113 to 123 s each on 16 vCPUs (AMD EPYC).", "relaxation of the lowest candidates by B3LYP-D4 in C-PCM water, in PySCF, 2 runs (17 atoms): 199 to 1,300 s each on 8 vCPUs (AMD EPYC).", "vibrations by B3LYP-D4 in C-PCM water, in PySCF, 2 runs (17 atoms): 233 to 281 s each on 16 vCPUs (AMD EPYC).", "def2-TZVPD single points in PySCF, in four functionals in SMD water, and in ωB97M-V also in C-PCM and a vacuum, 4 runs (7 to 17 atoms): 83 to 347 s each on 4 vCPUs (AMD EPYC).", "search by a learned potential (OrbMol-v2) plus a model of solvation, 2 runs (7 to 8 atoms): 141 to 193 s each on 4 vCPUs (AMD EPYC).", "relaxation of the lowest candidates by B3LYP-D4 in C-PCM water, in PySCF, 2 runs (7 to 8 atoms): 51 to 68 s each on 4 vCPUs (AMD EPYC).", "vibrations by B3LYP-D4 in C-PCM water, in PySCF, 2 runs (7 to 8 atoms): 86 to 151 s each on 4 vCPUs (AMD EPYC).", "def2-TZVPD single points in PySCF, in four functionals in SMD water, and in ωB97M-V also in C-PCM and a vacuum, 2 runs (26 to 27 atoms): 482 to 487 s each on 8 vCPUs (AMD EPYC, Intel Xeon)."]}